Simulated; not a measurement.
{"formula": "YbRh2SiP", "space_group": "I4mm", "property": "plasma frequency and Fermi velocity", "method": {"name": "r²SCAN", "program": "The DFT code and BoltzTraP2 26.3.1", "known_error": "In our tests on 28 metals, its plasma frequencies missed the measured ones by 13% in the median and were mostly too high, most of all in the magnets Fe and FeSn, at 1.7 and 2.6 times the measured."}, "notes": ["BoltzTraP2 interpolated the bands from 625 irreducible k-points. The sums over the Fermi surface are at 300 K, without spin–orbit coupling. The plasma frequency is Drude's, unscreened. All electrons are taken to have one mean free path λ, which isn't calculated. Correlations that make electrons heavier are left out.", "The remaining notes are on the crystal's structure and ground state.", "r²SCAN binds trivalent Yb too weakly, by about 0.6 eV for each Yb atom beyond its usual error, and divalent YbCl₂ by 0.4, in our tests against measurement. It also puts Yb's filled 4f levels too high, which narrows the gap of a compound of divalent Yb or closes it."], "caution": "The crystal's structure or ground state is in some doubt; see the notes after the results.", "structure": {"cell": {"a": 3.99, "c": 9.852}, "sites": [["Yb", "2a", 0, 0, 0], ["Rh", "4b", 0, 0.5, 0.2472], ["Si", "2a", 0, 0, 0.3788], ["P", "2a", 0, 0, 0.6145]], "relaxed_in": "r²SCAN", "starting_structure": "a calculated one from the Open Quantum Materials Database"}, "values": {"plasma_frequency_eV": 3.47, "rms_fermi_velocity_1e5_m_per_s": 3.59, "resistivity_times_mean_free_path_1e-16_ohm_m2": 15.4, "lowest_plasma_frequency_eV": 3.18, "highest_plasma_frequency_eV": 3.98, "resistivity_times_mean_free_path_along_best_axis_1e-16_ohm_m2": 12.2, "resistivity_times_mean_free_path_along_worst_axis_1e-16_ohm_m2": 17.7}, "ground_state": {"method": "r²SCAN", "program": "dft", "energy_above_hull_meV_per_atom": 0, "magnetic_order": "none"}, "notes_on_the_results": {"notes": ["The plasma frequency is 3.18 eV in the ab plane and 3.98 along c, with a root mean square of 3.47. On their own k-mesh, these sums have 0.56 states per eV and atom at the Fermi level.", "The resistivity times λ is 17.7 × 10⁻¹⁶ Ω m² in the ab plane and 12.2 along c, with a harmonic mean of 15.4.", "The remaining notes are on the crystal's structure and ground state.", "Spin–orbit coupling takes the ground state's density of states at the Fermi level from 0.60 to 1.04 per eV per atom. So large a change may come from a sharp peak, and is then unreliable."]}, "run_times": {"this_property": ["r²SCAN single point with band energies, 4 runs (5 atoms, 576 k-points): from 7 s (bands at 100 k-points) to 14 s (bands at 320 k-points) on 4 vCPUs (AMD EPYC), summing to 45 s.", "r²SCAN single point with band energies (5 atoms, 576 k-points, bands at 625 k-points): 8 s on 16 vCPUs (AMD EPYC).", "BoltzTraP2, band interpolation and Boltzmann transport, 3 runs (5 atoms, 10 bands): from 9 s (100 irreducible k-points) to 13 s (625 irreducible k-points) on 4 vCPUs (AMD EPYC), summing to 31 s.", "Together these used 7.2 vCPU-minutes."]}}